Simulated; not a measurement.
{"formula": "CaTa2O6", "space_group": "Pnma", "property": "relaxed structure and ground state", "method": {"name": "PBE", "program": "dft", "in_general": "The crystal is relaxed with density functional theory in a plane-wave PAW code, using PBE, a GGA functional, with spin. DFT starts from a learned potential's guess (PET-MAD or PET-OMat) where that lies near the starting structure, and from the starting structure too where the guess goes far. A few collinear magnetic orders are tried wherever a moment survives, and the relaxation keeps the starting symmetry unless such an order lowers it. All this is at 0 K, for perfectly ordered crystals, without zero-point energy, spin–orbit coupling, a Hubbard U or long-range dispersion forces."}, "values": {"volume_Å3_per_atom": 12.75, "density_g_per_cm3": 7.21, "formation_energy_eV_per_atom": -3.014, "band_gap_eV": 3.57, "least_direct_gap_eV": 3.58, "magnetic_order": "none"}, "structure": {"cell": {"a": 11.201, "b": 7.568, "c": 5.414}, "sites": [["Ca", "4c", 0.041, 0.25, 0.0427], ["Ta", "8d", 0.141, 0.5057, 0.5358], ["O", "4c", 0.1441, 0.25, 0.4486], ["O", "4c", 0.3778, 0.25, 0.1602], ["O", "8d", 0.0237, 0.5402, 0.2706], ["O", "8d", 0.2134, 0.0598, 0.867]], "relaxed_in": "PBE", "starting_structure": "a measured one from the Crystallography Open Database", "before_relaxation": {"space_group": "Pnma", "cell": {"a": 11.068, "b": 7.505, "c": 5.378}, "sites": [["Ca", "4c", 0.042, 0.25, 0.04], ["Ta", "8d", 0.1412, 0.5056, 0.5376], ["O", "4c", 0.146, 0.25, 0.467], ["O", "4c", 0.378, 0.25, 0.162], ["O", "8d", 0.024, 0.535, 0.275], ["O", "8d", 0.213, 0.049, 0.883]]}}, "measured": ["Measured at an unlisted temperature: a = 11.068 Å, b = 7.505 Å and c = 5.378 Å (Acta Chemica Scandinavica, 1963; COD 9012587). The relaxed volume is 2.7% larger. In the measured cell, the relaxed fractional coordinates put every atom within 0.12 Å of its measured place."], "notes_on_the_results": {"notes": ["Relaxed CaTa₂O₆: space group Pnma, 36 atoms in the primitive cell, 12.75 Å³ per atom, 7.21 g/cm³", "Neighbours: Ca has 8 O at 2.43 to 2.59 Å. Ta has 6 O at 1.91 to 2.15 Å [TaO₆ octahedron, uneven bonds, angles 79 to 101°]. O1 has 2 Ta at 1.99 Å (152° apart) and 1 Ca at 2.48 Å. O2 has 2 Ta at 1.98 Å (138° apart) and 1 Ca at 2.43 Å. O3 has 2 Ta at 1.96 and 2.15 Å (101° apart) and 2 Ca at 2.43 and 2.53 Å. O4 has 2 Ta at 1.91 and 2.03 Å (135° apart) and 1 Ca at 2.59 Å. The shortest Ta–Ta distance is 3.18 Å, Ca–Ta 3.48 Å and Ca–Ca 3.92 Å.", "Formation energy: −3.014 eV per atom, from fcc Ca (space group Fm-3m), bcc Ta (space group Im-3m) and O₂ molecules.", "Magnetism: no moments survive from a start with parallel spins.", "Band gap (PBE): 3.57 eV, indirect, from a point near k = (0, 0.25, 0) to Γ. At their nearest, the two edges' k-points lie 0.21 Å⁻¹ apart. The least direct gap is 3.58 eV, at Γ. Here k is in the reciprocal axes of the conventional cell."]}, "run_times": {"this_calculation": ["The learned potential PET-MAD, first guess at the structure, which DFT may not use (36 atoms): 13 s on 4 vCPUs (AMD EPYC).", "PBE single point (36 atoms, 24 k-points, spin-polarised): 52 s on 4 vCPUs (Intel Xeon).", "PBE single point (36 atoms, 96 k-points): 7 s on 16 vCPUs (AMD EPYC).", "PBE relaxation (36 atoms, 24 k-points, 8 steps): 30 s on 16 vCPUs (Intel Xeon).", "PBE single point with band energies (36 atoms, 24 k-points, bands at 57 k-points): 17 s on 16 vCPUs (AMD EPYC).", "PBE single point with band energies (36 atoms, 24 k-points, bands at 11 k-points): 31 s on 4 vCPUs (Intel Xeon).", "Together these used 21 vCPU-minutes."]}}